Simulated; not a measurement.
{"material": "amorphous SiO₂/largely crystalline HfO₂ with an oxide layer of 50% Gd and 50% Sc, at 3.6×10¹⁴ cations/cm²", "family": "thinner and thicker dipole layers between amorphous silica and largely crystalline hafnia", "design": {"dopant": "Gd", "codopant": "Sc", "share": 50, "cations": 4}, "added_cations_1e14_per_cm2": {"Gd": 1.81, "Sc": 1.81}, "method": "Learned potentials made this structure. NEP89 quenched the two films, and PET-MAD relaxed them, and then, with every mass set to 25 u, melted the middle of the stack at 5000 K, held it at 3200 K for 4.5 ps, cooled it to 1400 K in 9 ps and then to 100 K, and relaxed it. r²SCAN in VASP at 420 eV (PAW, Γ point, dipole correction) then relaxed it for up to 12 steps, towards 0.12 eV/Å. Atoms tagged 0 stayed where the potentials put them, and those tagged 2 moved as one body. A threshold shift is the vacuum step of a blank, which is the same stack with a layer of HfO₂, less this stack's. The learned potential is poor for open 4f shells, so it melted Y in place of Gd, and only the DFT relaxation tells the two apart. There Gd is trivalent, with its 4f electrons held in the core, so their levels are left out of the gap. Our DFT code has no PAW file of Eu, Gd or Yb with 4f in the core, so VASP calculated these cells. The undoped ones are our DFT code's. The blank's layer has as many cations as this one. What HSE06 adds to the blank is taken from a blank with eight. No cell was tested for whether bonds still join the silica to the hafnia.", "check_against_measurements": "At this dose the method failed its check. With La, Al and Y, mean shifts from the blank were 0.165 V off, where predicting no shift gives 0.166, though the three came out in the measured order. From the stack with no layer, which wasn't the check's zero, they were 0.05 V off. The measured values were interpolated or scaled from other doses, and the other elements and quantities are unchecked at this one. Measured with Gd alone, in other stacks: about −0.35 V from a cap of unknown dose, though +0.11 V without the gate's silicon overlayer (Caraveo-Frescas et al., Applied Physics Letters, 2012). Measured with Sc alone, in other stacks: −0.05 V for a whole film of its oxide, with fixed charge taken out (Adachi et al., ECS Transactions 11(4), 157, 2007).", "limits": "There is no silicon channel, gate metal or fixed charge, and the layer was put at the interface by hand. The potentials have no explicit long-range electrostatics. PET-MAD's energies favour large dipoles more than r²SCAN's do, so it probably exaggerates differences between layers. The slab's free faces can set its gap. The melt's height is fixed by an assumed volume for each oxide, which the added thickness mostly repeats.", "note": "This is one small glass. Its step scatters from glass to glass by 0.6 to 1.2 V, depending on the layer, so only the mean of many is a prediction. A state's shares are of its weight inside VASP's PAW spheres, and another division would give other shares.", "zero_of_the_shifts": "The blank only adds HfO₂ to HfO₂, which should shift nothing, yet its vacuum step lies 0.21 ± 0.05 V from that of the stack with no layer, for an unknown cause. So the zero of these shifts is unsure by about that much, and those from the blank were mostly more negative than the measured ones. This layer's mean shift is negative from the blank and positive from the stack with no layer, so the calculation doesn't show which way it moves a threshold.", "threshold_shift_of_all_cells_V": {"mean": -0.132, "standard_error": 0.083, "cells": 128, "mean_from_the_stack_with_no_layer": 0.081}, "r2SCAN": {"vacuum_step_hafnia_less_silica_eV": -0.941, "slab_gap_eV": 4.319, "highest_filled_state_shares": {"O": 0.95, "Si": 0.0, "Hf": 0.05, "Sc": 0.0, "Gd": 0.0}, "lowest_empty_state_shares": {"O": 0.48, "Si": 0.26, "Hf": 0.02, "Sc": 0.03, "Gd": 0.21}, "threshold_shift_V": 0.616, "largest_force_left_eV_per_angstrom": 0.221, "dopants": {"Gd": {"effective_coordination_number": 5.42, "oxygen_bond_angstrom": 2.35, "share_of_its_oxygens_on_Si": 0.9, "share_of_its_oxygens_on_Hf": 0.4}, "Sc": {"effective_coordination_number": 3.97, "oxygen_bond_angstrom": 2.025, "share_of_its_oxygens_on_Si": 0.75, "share_of_its_oxygens_on_Hf": 0.5}}, "Si_O_Si_bridges": 35, "oxygens_on_one_Si": 26, "O_O_bonds": 0}, "structure_from_the_learned_potentials": {"cell_angstrom": [10.5, 10.5, 28.0], "elements": "O Si O O O O Si O O O Si O O O Si O O Si O Si O Si O O O Si O Si Si O Si Si O O O O Si O O O O O Si O O O O O Si Si Si Si O O O O O O O O Si O O Si Si Si O O Si O Si O Hf O O O Hf Hf Hf O O O Hf Hf O O O Hf Hf O O Hf O O O O Hf O O Hf Hf Hf O O O O O O Hf O Hf O O O O O Hf O Hf Hf O Hf O Hf O O O O O O Hf O Hf O O O O O Hf Hf O O O O Sc O Gd O O Sc O Gd O O", "tags": "1010111101100101101110101000101111011100001000010010101001000001011011002222222111221221121211111221122211222111212121212121212122112212121112111111111111", "positions_angstrom": [[0.938, 0.973, 17.504], [9.276, 6.598, 8.863], [0.198, 6.332, 14.938], [2.996, 5.014, 5.146], [7.794, 1.621, 11.322], [9.288, 6.524, 12.605], [3.143, 4.519, 15.711], [0.083, 8.632, 13.498], [1.563, 6.036, 6.877], [8.534, 6.21, 10.24], [9.804, 7.261, 13.952], [9.256, 2.443, 7.43], [2.486, 1.594, 8.87], [8.386, 7.574, 14.712], [8.118, 1.306, 7.319], [10.133, 10.103, 15.541], [4.453, 7.79, 13.56], [5.619, 5.34, 8.417], [3.126, 0.102, 11.375], [4.185, 9.824, 10.498], [5.6, 2.032, 15.497], [3.418, 9.474, 7.4], [4.735, 3.359, 11.952], [8.483, 7.932, 8.344], [9.109, 1.488, 17.09], [4.455, 5.193, 5.849], [5.246, 6.572, 5.486], [1.819, 4.564, 6.213], [5.468, 0.522, 14.753], [4.248, 5.209, 7.506], [10.479, 2.312, 17.944], [1.733, 2.855, 9.763], [3.988, 5.912, 11.838], [9.736, 0.825, 13.464], [0.328, 7.123, 8.809], [4.687, 8.368, 10.991], [7.58, 6.62, 15.717], [2.909, 3.975, 10.125], [0.644, 3.569, 8.717], [4.739, 2.2, 7.563], [10.146, 8.079, 6.435], [4.772, 8.794, 6.824], [7.968, 6.01, 11.769], [6.522, 4.073, 7.898], [7.016, 1.912, 6.285], [3.622, 9.763, 9.003], [6.17, 6.789, 7.945], [5.591, 0.242, 10.444], [5.922, 2.996, 6.807], [5.887, 7.631, 6.571], [6.867, 1.084, 10.222], [8.675, 8.676, 6.919], [1.597, 6.082, 18.474], [8.685, 10.321, 6.968], [1.018, 2.453, 11.175], [0.257, 4.085, 6.11], [2.465, 3.141, 6.734], [7.785, 4.448, 12.146], [2.119, 8.528, 7.253], [7.323, 1.287, 8.734], [10.026, 3.853, 7.564], [3.101, 0.407, 6.667], [5.366, 3.873, 5.547], [4.937, 7.228, 12.142], [0.922, 7.451, 7.316], [0.291, 10.171, 14.02], [6.553, 6.802, 12.054], [9.201, 5.213, 7.964], [4.19, 4.525, 10.99], [5.348, 5.066, 9.949], [3.167, 1.871, 7.415], [7.318, 8.254, 6.081], [9.661, 2.454, 21.325], [8.306, 9.458, 22.785], [3.055, 5.954, 22.795], [8.306, 5.953, 22.786], [9.674, 5.953, 21.318], [7.004, 4.201, 22.424], [9.674, 9.455, 21.316], [9.377, 5.893, 19.19], [1.7, 9.489, 18.951], [4.401, 7.782, 17.292], [1.759, 7.703, 22.425], [7.011, 7.704, 22.416], [4.127, 5.905, 19.07], [8.247, 0.718, 20.835], [5.856, 2.456, 22.853], [8.491, 1.074, 15.141], [8.198, 7.609, 18.672], [2.998, 4.196, 20.844], [6.998, 0.034, 14.495], [1.751, 0.706, 22.432], [1.938, 8.327, 16.699], [4.19, 9.4, 19.24], [4.041, 4.034, 17.105], [6.965, 9.306, 18.909], [5.402, 9.553, 17.619], [0.604, 2.454, 22.854], [5.526, 4.202, 21.04], [5.476, 2.364, 17.591], [2.698, 4.344, 18.713], [4.422, 5.954, 21.322], [0.278, 4.201, 21.042], [5.866, 5.959, 22.844], [6.512, 4.102, 17.276], [9.513, 2.232, 19.287], [3.01, 7.706, 20.84], [5.525, 0.708, 21.04], [4.409, 2.455, 21.331], [4.064, 2.572, 19.21], [2.612, 0.881, 18.806], [3.576, 3.679, 14.448], [5.867, 9.452, 22.846], [8.543, 5.637, 16.605], [5.536, 7.706, 21.028], [6.674, 0.638, 17.231], [7.004, 0.707, 22.423], [6.959, 2.447, 19.022], [4.421, 9.456, 21.324], [0.357, 9.427, 17.371], [3.047, 2.457, 22.813], [2.823, 7.786, 18.638], [8.248, 4.195, 20.836], [8.07, 4.3, 18.618], [0.614, 5.958, 22.849], [9.816, 7.704, 17.369], [3.055, 9.457, 22.796], [6.847, 6.007, 18.849], [0.278, 0.708, 21.041], [2.996, 0.718, 20.845], [5.41, 5.861, 17.332], [6.323, 5.725, 15.212], [1.753, 4.201, 22.431], [8.298, 2.456, 22.804], [1.463, 2.757, 18.81], [0.288, 7.705, 21.032], [4.072, 0.74, 17.504], [8.261, 7.706, 20.831], [8.031, 0.682, 18.758], [0.095, 5.773, 16.909], [9.477, 9.611, 19.029], [0.614, 9.451, 22.847], [1.773, 0.242, 13.888], [6.888, 7.604, 16.876], [2.946, 1.412, 12.74], [8.104, 2.758, 14.221], [9.277, 2.784, 12.336], [4.795, 9.755, 15.567], [9.951, 3.836, 17.494], [3.589, 8.038, 15.285], [1.701, 4.429, 16.449], [5.861, 3.65, 13.873], [4.707, 0.963, 13.424], [3.677, 6.05, 15.739]]}, "structure_after_r2SCAN": {"cell_angstrom": [10.5, 10.5, 28.0], "elements": "O Si O O O O Si O O O Si O O O Si O O Si O Si O Si O O O Si O Si Si O Si Si O O O O Si O O O O O Si O O O O O Si Si Si Si O O O O O O O O Si O O Si Si Si O O Si O Si O Hf O O O Hf Hf Hf O O O Hf Hf O O O Hf Hf O O Hf O O O O Hf O O Hf Hf Hf O O O O O O Hf O Hf O O O O O Hf O Hf Hf O Hf O Hf O O O O O O Hf O Hf O O O O O Hf Hf O O O O Sc O Gd O O Sc O Gd O O", "tags": "1010111101100101101110101000101111011100001000010010101001000001011011002222222111221221121211111221122211222111212121212121212122112212121112111111111111", "positions_angstrom": [[1.21, 1.038, 17.413], [9.276, 6.598, 8.863], [0.428, 6.429, 14.879], [2.996, 5.014, 5.146], [7.84, 1.55, 11.315], [9.417, 6.49, 12.59], [3.378, 4.563, 15.619], [0.322, 8.656, 13.357], [1.563, 6.036, 6.877], [8.574, 6.208, 10.248], [10.022, 7.31, 13.866], [9.256, 2.443, 7.43], [2.486, 1.594, 8.87], [8.63, 7.696, 14.637], [8.118, 1.306, 7.319], [10.446, 10.124, 15.444], [4.555, 7.861, 13.458], [5.619, 5.34, 8.417], [3.384, 0.041, 11.409], [4.296, 9.678, 10.457], [5.863, 2.066, 15.448], [3.418, 9.474, 7.4], [4.705, 3.173, 11.818], [8.483, 7.932, 8.344], [9.385, 1.527, 16.99], [4.455, 5.193, 5.849], [5.246, 6.572, 5.486], [1.819, 4.564, 6.213], [5.791, 0.556, 14.709], [4.248, 5.209, 7.506], [10.75, 2.386, 17.842], [1.748, 2.864, 9.74], [4.153, 5.754, 11.972], [10.022, 0.827, 13.364], [0.328, 7.123, 8.809], [4.654, 8.149, 10.857], [7.821, 6.757, 15.655], [2.889, 4.015, 10.109], [0.644, 3.569, 8.717], [4.739, 2.2, 7.563], [10.146, 8.079, 6.435], [4.772, 8.794, 6.824], [8.061, 6.002, 11.787], [6.522, 4.073, 7.898], [7.016, 1.912, 6.285], [3.622, 9.763, 9.003], [6.17, 6.789, 7.945], [5.8, -0.081, 10.382], [5.922, 2.996, 6.807], [5.887, 7.631, 6.571], [6.951, 0.933, 10.223], [8.675, 8.676, 6.919], [1.865, 6.148, 18.372], [8.685, 10.321, 6.968], [1.034, 2.447, 11.131], [0.257, 4.085, 6.11], [2.465, 3.141, 6.734], [7.822, 4.438, 12.136], [2.119, 8.528, 7.253], [7.323, 1.287, 8.734], [10.026, 3.853, 7.564], [3.101, 0.407, 6.667], [5.366, 3.873, 5.547], [5.028, 7.154, 12.112], [0.922, 7.451, 7.316], [0.59, 10.18, 13.913], [6.657, 6.814, 12.047], [9.201, 5.213, 7.964], [4.208, 4.455, 10.973], [5.34, 5.059, 9.944], [3.167, 1.871, 7.415], [7.318, 8.254, 6.081], [9.909, 2.528, 21.206], [8.554, 9.532, 22.666], [3.303, 6.028, 22.676], [8.554, 6.028, 22.667], [9.922, 6.027, 21.199], [7.252, 4.275, 22.305], [9.922, 9.529, 21.197], [9.629, 5.962, 19.08], [1.974, 9.557, 18.852], [4.666, 7.832, 17.201], [2.007, 7.778, 22.306], [7.259, 7.778, 22.297], [4.379, 5.965, 18.97], [8.495, 0.792, 20.716], [6.104, 2.53, 22.734], [8.819, 1.08, 15.065], [8.457, 7.69, 18.575], [3.246, 4.27, 20.725], [7.313, 0.043, 14.48], [1.999, 0.78, 22.313], [2.2, 8.384, 16.63], [4.46, 9.451, 19.132], [4.288, 4.088, 17.006], [7.239, 9.381, 18.837], [5.695, 9.588, 17.536], [0.851, 2.528, 22.735], [5.774, 4.276, 20.921], [5.738, 2.42, 17.514], [2.962, 4.417, 18.62], [4.669, 6.028, 21.203], [0.526, 4.276, 20.923], [6.114, 6.033, 22.726], [6.751, 4.166, 17.19], [9.789, 2.281, 19.183], [3.258, 7.78, 20.721], [5.773, 0.782, 20.921], [4.657, 2.53, 21.212], [4.322, 2.644, 19.105], [2.882, 0.952, 18.696], [3.792, 3.677, 14.37], [6.115, 9.527, 22.727], [8.785, 5.755, 16.531], [5.784, 7.78, 20.909], [6.923, 0.697, 17.173], [7.252, 0.781, 22.304], [7.24, 2.521, 18.912], [4.669, 9.53, 21.205], [0.627, 9.494, 17.303], [3.295, 2.531, 22.694], [3.091, 7.85, 18.544], [8.496, 4.269, 20.717], [8.306, 4.389, 18.513], [0.862, 6.032, 22.73], [10.098, 7.777, 17.312], [3.303, 9.531, 22.677], [7.104, 6.092, 18.721], [0.525, 0.782, 20.922], [3.244, 0.792, 20.726], [5.659, 5.908, 17.21], [6.543, 5.87, 15.191], [2.001, 4.275, 22.312], [8.546, 2.53, 22.685], [1.735, 2.838, 18.691], [0.536, 7.779, 20.912], [4.347, 0.79, 17.422], [8.509, 7.78, 20.712], [8.3, 0.757, 18.662], [0.339, 5.846, 16.84], [9.744, 9.692, 18.929], [0.861, 9.526, 22.728], [2.072, 0.259, 13.826], [7.169, 7.764, 16.813], [3.309, 1.45, 12.697], [8.375, 2.74, 14.162], [9.436, 2.731, 12.209], [5.062, 9.811, 15.485], [10.185, 3.907, 17.397], [3.807, 8.104, 15.235], [1.931, 4.504, 16.346], [6.057, 3.553, 13.7], [5.123, 1.073, 13.342], [3.914, 6.092, 15.639]]}, "run_times": ["melt and quench of 2 cells with the learned potential PET-MAD, 64 runs (154 atoms): 2,725 to 5,747 s each on 4 vCPUs (AMD EPYC, Intel Xeon).", "r²SCAN relaxation in VASP, 128 runs (154 atoms): 889 to 4,118 s each on 16 vCPUs (AMD EPYC, Intel Xeon).", "HSE06 single point in VASP, 4 runs (154 atoms): 1,072 to 1,148 s each on 16 vCPUs (AMD EPYC, Intel Xeon)."]}